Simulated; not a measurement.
{"formula": "Sr2Ag3AuIn4", "space_group": "P-4m2", "property": "orbital make-up of the electronic states", "method": {"name": "r²SCAN, with Löwdin's projections of the states", "program": "our DFT code", "known_error": "In our tests on 61 crystals, our DFT code and VASP agreed within 0.05 eV on a centre and 1 point on a share nine times in ten, but another choice of orbitals often changes a share by 10 to 60% of itself, and typically moves a centre by 0.1 eV, or by 0.3 for an early metal's d and 0.7 for a metal's p."}, "notes": ["Our DFT code projects the states on free atoms' orbitals, made orthogonal by Löwdin's method, and our own script averages over energy, so counts and shares are approximate.", "A shell's centre is the mean energy of the middle 80% of its filled states, over all its element's atoms, and its marks are the means around their 10% and 90% points. Its count includes its share of the bonds, so a formally empty shell has one too.", "Energies are from the Fermi level, and states are counted down to −12 eV, or −17 for In 5s and In 5p. A shell may have gaps between its marks, so its centre is a mean and needn't be a level. Weight in a distant band can pull a mark far out, and the centre too.", "Densities of states are of both spins, and are converged to about 5%, except beside narrow peaks and in dips. Those at the Fermi level are averaged over about 0.1 eV, so beside a steep edge they take in its tail.", "The rest of the states lies in shells that aren't named, such as most elements' outer s, or in no orbital, as between the atoms. Most metals' empty p shells aren't projected on, so their neighbours' counts and shares take in part of that weight.", "The empty d shell of Sr is projected on for the shares, and not for the counts.", "The d shell of Sr is wide enough to take in part of the neighbours' states, so its weight at the Fermi level can be too high.", "These states are calculated without spin–orbit coupling, which would split Au 5d and In 5p."], "values": {"filled_shells": {"Ag 4d": {"electrons_per_atom": 9.8, "centre_eV": -5.14, "lower_mark_eV": -5.8, "upper_mark_eV": -4.4}, "Au 5d": {"electrons_per_atom": 9.7, "centre_eV": -4.69, "lower_mark_eV": -5.7, "upper_mark_eV": -3.8}, "In 5s": {"electrons_per_atom": 1.4, "centre_eV": -5.51, "lower_mark_eV": -7.8, "upper_mark_eV": -1.5}, "In 5p": {"electrons_per_atom": 2.5, "centre_eV": -2.35, "lower_mark_eV": -5.9, "upper_mark_eV": -0.3}}, "states_at_the_fermi_level_per_eV_per_atom": 0.44, "mean_states_per_eV_per_atom_in_ranges_from_the_fermi_level": {"−1.5 to 0 eV": 0.45, "−0.3 to 0 eV": 0.49, "0 to 0.3 eV": 0.43, "0 to 1.5 eV": 0.39}, "shares_at_the_fermi_level_percent": {"In 5p": 56, "Sr 4d": 24, "In 5s": 4, "Ag 4d": 4, "Au 5d": 2, "the rest": 10}, "states_at_the_fermi_level_per_eV_per_atom_of_its_element": {"Sr 4d": 0.53, "Ag 4d": 0.056, "Au 5d": 0.091, "In 5s": 0.05, "In 5p": 0.62}}, "structure": {"cell": {"a": 4.695, "c": 11.502}, "sites": [["Sr", "2g", 0, 0.5, 0.2427], ["Ag", "1a", 0, 0, 0], ["Ag", "2g", 0, 0.5, 0.6379], ["Au", "1b", 0.5, 0.5, 0], ["In", "1c", 0.5, 0.5, 0.5], ["In", "1d", 0, 0, 0.5], ["In", "2g", 0, 0.5, 0.8748]], "relaxed_in": "r²SCAN", "starting_structure": "a calculated one from the Alexandria database"}, "ground_state": {"method": "r²SCAN", "program": "our DFT code", "energy_above_hull_meV_per_atom": 43, "magnetic_order": "none"}, "notes_on_the_results": {"notes": ["Within 1.5 eV of the Fermi level the density of states, per eV and atom and averaged over about 0.1 eV, is highest (0.54) at −0.30 eV. Within 1.5 eV of the Fermi level it is lowest (0.33) at the upper end of that range."]}, "run_times": {"this_property": ["Our DFT code, r²SCAN single point with density of states, 2 runs (10 atoms, 192 k-points, 1,176-point k-mesh for the density of states): 30 to 40 s each on 16 vCPUs (AMD EPYC).", "Of these, the runs added for the analysis of the shells (methods run: r²SCAN) used 11 vCPU-minutes.", "Of these, the runs added for the analysis of the Fermi level (methods run: r²SCAN) used 8.0 vCPU-minutes.", "A calculation may also rest on runs that weren't added for it."]}}